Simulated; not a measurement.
{"formula": "SrCuSi2", "space_group": "P2_1/m", "property": "plasma frequency and Fermi velocity", "method": {"name": "r²SCAN", "program": "The DFT code and BoltzTraP2 26.3.1", "known_error": "In our tests on 28 metals, its plasma frequencies missed the measured ones by 13% in the median and were mostly too high, most of all in the magnets Fe and FeSn, at 1.7 and 2.6 times the measured."}, "notes": ["BoltzTraP2 interpolated the bands from 380 irreducible k-points. The sums over the Fermi surface are at 300 K, without spin–orbit coupling. The plasma frequency is Drude's, unscreened. All electrons are taken to have one mean free path λ, which isn't calculated. Correlations that make electrons heavier are left out."], "structure": {"cell": {"a": 4.394, "b": 3.968, "c": 9.062, "beta": 102.85}, "sites": [["Sr", "2e", 0.0997, 0.25, 0.2103], ["Cu", "2e", 0.3564, 0.25, 0.6468], ["Si", "2e", 0.4635, 0.25, 0.9243], ["Si", "2e", 0.8028, 0.25, 0.5069]], "relaxed_in": "r²SCAN", "starting_structure": "a calculated one from the Alexandria database"}, "values": {"plasma_frequency_eV": 3.55, "rms_fermi_velocity_1e5_m_per_s": 6.06, "resistivity_times_mean_free_path_1e-16_ohm_m2": 25.4, "lowest_plasma_frequency_eV": 2.29, "highest_plasma_frequency_eV": 4.98, "resistivity_times_mean_free_path_along_best_axis_1e-16_ohm_m2": 13.7, "resistivity_times_mean_free_path_along_worst_axis_1e-16_ohm_m2": 49.1}, "ground_state": {"method": "r²SCAN", "program": "dft", "energy_above_hull_meV_per_atom": 57, "magnetic_order": "none"}, "notes_on_the_results": {"notes": ["The plasma frequency is 4.98 eV along b, 2.81 at 3° from a and 2.29 at 3° from the normal to the ab plane, with a root mean square of 3.55. On their own k-mesh, these sums have 0.25 states per eV and atom at the Fermi level.", "The resistivity times λ is 13.7 × 10⁻¹⁶ Ω m² along b, 40.7 at 7° from a and 49.1 at 7° from the normal to the ab plane, with a harmonic mean of 25.4."]}, "run_times": {"this_property": ["r²SCAN single point with band energies, 3 runs (8 atoms, 270 k-points): from 9 s (bands at 140 k-points) to 11 s (bands at 320 k-points) on 16 vCPUs (AMD EPYC), summing to 31 s.", "BoltzTraP2, band interpolation and Boltzmann transport, 2 runs (8 atoms, 3 bands): 4 s (140 irreducible k-points) and 5 s (380 irreducible k-points) on 4 vCPUs (AMD EPYC).", "Together these used 8.9 vCPU-minutes."]}}